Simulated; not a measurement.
{"formula": "LaScGeO5", "space_group": "C2/c", "property": "effective masses", "method": {"name": "r²SCAN without spin–orbit coupling or phonons, as the bare bands' conductivity masses, averaged over each edge's carriers at 300 K", "program": "The DFT code and BoltzTraP2 26.3.1", "known_error": "In our tests against HSE06 with spin–orbit coupling, r²SCAN's mean masses were 8% off for the electrons of 12 semiconductors and 13% off for the holes of nine, which were mostly too light."}, "notes": ["A carrier's mass is the harmonic mean over directions.", "The distance to the next band is the least at one k-point, among the states within 0.1 eV of the edge.", "The remaining notes are on the crystal's structure and ground state.", "The gap in r²SCAN is typically 20 to 30% too narrow, by our tests."], "values": {"electron_mass_mₑ": 0.58, "electron_masses_by_direction_mₑ": {"along b": 0.53, "at 11° from [101]": 0.56, "at 8° from [10−1]": 0.67}, "electron_density_of_states_mass_mₑ": 0.56, "effective_density_of_conduction_states_at_300_K_per_cm3": 1.1e+19, "conduction_bottom_at": "Γ", "distance_to_the_next_conduction_band_eV": 0.56, "hole_mass_mₑ": 1.9, "hole_masses_by_direction_mₑ": {"at 4° from c": 0.8, "along b": 5.3, "at 4° from the normal to the bc plane": 8.6}, "hole_density_of_states_mass_mₑ": 2.8, "effective_density_of_valence_states_at_300_K_per_cm3": 1.1e+20, "valence_top_at": "Γ", "distance_to_the_next_valence_band_eV": 0.02}, "structure": {"cell": {"a": 6.872, "b": 9.302, "c": 7.276, "beta": 111.63}, "sites": [["La", "4e", 0, 0.3281, 0.25], ["Sc", "4a", 0, 0, 0], ["Ge", "4e", 0, 0.6785, 0.25], ["O", "4e", 0, 0.087, 0.25], ["O", "8f", 0.1109, 0.2124, 0.6165], ["O", "8f", 0.1757, 0.4372, 0.9249]], "relaxed_in": "r²SCAN", "starting_structure": "a calculated one from the Alexandria database"}, "ground_state": {"method": "r²SCAN", "program": "dft", "energy_above_hull_meV_per_atom": 9, "magnetic_order": "none"}, "run_times": {"this_property": ["r²SCAN single point with band energies, 5 runs (16 atoms, 45 k-points): from 9 s (bands at 88 k-points) to 23 s (bands at 320 k-points) on 16 vCPUs (AMD EPYC), summing to 85 s.", "BoltzTraP2, band interpolation and Boltzmann transport (16 atoms, 5 bands, 610 irreducible k-points): 9 s on 4 vCPUs (AMD EPYC).", "Together these used 23 vCPU-minutes."]}}